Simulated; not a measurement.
{"formula": "Bi3FeMo2O12", "space_group": "C2/c", "property": "the electronic and static permittivities, Born charges and optical vibrations at Γ", "method": {"name": "the dielectric response, starting from the crystal as relaxed in r²SCAN0", "program": "our DFT code", "run_in": "r²SCAN, with HSE06's ε∞", "as_run": ["A magnet's response isn't set up here in r²SCAN0, so the crystal was relaxed again in r²SCAN. Its cell is then 1.2% larger, and its gap on the k-mesh is 2.25 eV."], "in_general": "Perturbation theory gives the electronic permittivity and, except in most magnets, the Born charges. Where it can't take the ground state's functional, another stands in. Harmonic vibrations give the ions' part. Against measurements, r²SCAN's electronic permittivity was typically 5% off (HSE06's 2%), at worst 31% high or 66% low, and the top frequency 3%. Across 120 crystals, r²SCAN's static permittivity was typically 4% off below 20, and 21% above. Our DFT code gives the electrons' response and force constants. A repeat uses VASP. Our own scripts take slopes where runs give only forces or Berry phases, impose symmetry and sum rules, find the modes, and apply Gonze and Lee's formulas.", "caveats": ["Our DFT code calculated the vibrations at Γ and the Born charges in r²SCAN, from the forces and the Berry phases with atoms moved, for the relaxed crystal, in its magnetic order and averaged over that order's domains. Perturbation theory here doesn't take that functional with spin, so the electronic permittivity is HSE06's, on the same structure. In our tests HSE06's electronic permittivity was 5% below the measured one in MnO, and 7 to 25% below PBEsol+U's in four oxides."]}, "notes": ["A magnet's response isn't set up here in r²SCAN0, so the crystal was relaxed again in r²SCAN. Its cell is then 1.2% larger, and its gap on the k-mesh is 2.25 eV.", "Our DFT code calculated the vibrations at Γ and the Born charges in r²SCAN, from the forces and the Berry phases with atoms moved, for the relaxed crystal, in its magnetic order and averaged over that order's domains. Perturbation theory here doesn't take that functional with spin, so the electronic permittivity is HSE06's, on the same structure. In our tests HSE06's electronic permittivity was 5% below the measured one in MnO, and 7 to 25% below PBEsol+U's in four oxides."], "values": {"electronic_permittivity": "5.1 (in HSE06, on the structure from r²SCAN)", "static_permittivity": 26.6, "refractive_index": "2.258 (in HSE06, on the structure from r²SCAN)", "birefringence": "0.097 (in HSE06, on the structure from r²SCAN)", "lowest_optical_vibration_at_Γ_in_cm⁻¹": "48 (in r²SCAN)", "highest_vibration_at_Γ_without_the_longitudinal_shift_in_cm⁻¹": "898 (in r²SCAN)", "highest_vibration_at_Γ_with_the_longitudinal_shift_in_cm⁻¹": 908}, "structure": {"cell": {"a": 16.87, "b": 11.616, "c": 5.249, "beta": 107.21}, "sites": [["Bi", "4e", 0, 0.1566, 0.25], ["Bi", "8f", 0.1509, 0.3879, 0.4052], ["Fe", "4e", 0, 0.6188, 0.25], ["Mo", "8f", 0.169, 0.1283, 0.9272], ["O", "8f", 0.049, 0.2969, 0.5248], ["O", "8f", 0.0871, 0.459, 0.0053], ["O", "8f", 0.0936, 0.0476, 0.7028], ["O", "8f", 0.1153, 0.2097, 0.1188], ["O", "8f", 0.2162, 0.2128, 0.7413], ["O", "8f", 0.2471, 0.0432, 0.1413]], "relaxed_in": "r²SCAN0", "starting_structure": "a calculated one from the Materials Project"}, "notes_on_the_results": {"notes": ["Electronic permittivity ε∞, with the ions held: 4.83 along b, and from 5.21 to 5.26 in the plane of a and c, with a mean of 5.10. Well below the gap and above the vibrations, the mean gives a refractive index of 2.258, and the birefringence is 0.097.", "Born charges in e, as means over directions, with their range over an element's sites: Bi +4.99 to +5.13, Fe +3.41, Mo +5.31, O −2.72 to −2.08.", "Static permittivity, with the ions free and the cell held: 26.5 along b, and from 24.4 to 28.9 in the plane of a and c, with a mean of 26.6. Of the 21.5 that the ions add to the mean, 3.97 comes from the vibration at 75 cm⁻¹ (kinetic energy 42% Bi, 29% Mo and 28% O), 3.91 from that at 78 cm⁻¹ (43% Mo, 37% O and 19% Bi) and 2.97 from that at 113 cm⁻¹ (41% O, 33% Bi and 26% Mo). The lowest vibration that adds 0.1 or more is at 65 cm⁻¹ (75% Bi, 13% Mo and 10% O), and adds 0.47. The polar vibrations' mean frequency, weighted by what each adds and taken over inverse squares, is 100 cm⁻¹.", "Optical vibrations at Γ, without the longitudinal shift, run from 48 to 898 cm⁻¹, and number 105. The lowest one's kinetic energy is 89% Bi, and the highest one's 97% O. With the field that a long polar wave brings, the highest frequency in any direction is 908 cm⁻¹, and that vibration's kinetic energy is 91% O.", "A comparison in PBEsol, with a U of 3.5 eV on Fe and 4.38 eV on Mo, on the crystal relaxed again, gave no result. One of its runs stopped before its end."]}, "run_times": {"this_calculation": ["Our DFT code, r²SCAN single point, 2 runs (72 atoms, spin-polarised): 39 s (18 k-points) and 90 s (48 k-points) on 16 vCPUs (AMD EPYC).", "Our DFT code, r²SCAN relaxation (72 atoms, 18 k-points, spin-polarised, 7 steps): 85 s on 16 vCPUs (AMD EPYC).", "Our DFT code, r²SCAN single point with band energies, 3 runs (72 atoms, 48 k-points, spin-polarised): from 2.0 min (bands at 37 k-points) to 2.4 min (bands at 45 k-points) on 16 vCPUs (AMD EPYC), summing to 6.8 min.", "Our DFT code, r²SCAN finite-difference Γ-point phonons with their ground state (72 atoms, 3×3×3 k-mesh, spin-polarised): 7.4 h on 16 vCPUs (AMD EPYC).", "Our DFT code, r²SCAN single point with Berry-phase polarisation, 109 runs (72 atoms, 3×3×3 k-mesh, spin-polarised): 9.4 to 48 min each on 16 vCPUs, summing to 33 h.", "Our DFT code, HSE06 single point (72 atoms, 8 k-points, spin-polarised): 3.8 min on 16 vCPUs (AMD EPYC).", "Our DFT code, HSE06 DFPT permittivity and Born charges with their ground state (72 atoms, 8 k-points, spin-polarised): 5.2 h on 32 vCPUs (AMD EPYC).", "Our DFT code, PBEsol+U single point, 2 runs (72 atoms, spin-polarised): 36 s (18 k-points) and 76 s (48 k-points) on 16 vCPUs (AMD EPYC).", "Our DFT code, PBEsol+U relaxation (72 atoms, 18 k-points, spin-polarised, 7 steps): 77 s on 16 vCPUs (AMD EPYC).", "Our DFT code, PBEsol+U single point with band energies, 3 runs (72 atoms, 48 k-points, spin-polarised): from 91 s (bands at 23 k-points) to 2.2 min (bands at 45 k-points) on 16 vCPUs (AMD EPYC), summing to 5.7 min.", "Our DFT code, PBEsol+U DFPT Γ-point phonons, permittivity and Born charges with their ground state, unfinished (72 atoms, 3×3×3 k-mesh, spin-polarised): 20 h on 32 vCPUs (Intel Xeon).", "Together these used 1452 vCPU-hours."]}}